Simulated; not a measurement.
{"formula": "BaAuP", "space_group": "P2_13", "property": "band gap", "method": {"name": "HSE06, without phonons or spin–orbit coupling, but for the values that name the coupling", "program": "dft", "known_error": "In our tests on 150 semiconductors to which it gave 1 to 4 eV, HSE06 missed the measured gap by 0.3 eV on average, and was up to about 1 eV too narrow in ionic ones."}, "notes": ["The change that spin–orbit coupling makes to the gap is from HSE06 made self-consistent with it.", "In our tests on 16 gaps under 4 eV, HSE06 with the coupling was 0.2 eV narrower than measured on average, and it can be 1 eV narrower in an ionic crystal."], "caution": "The crystal's structure or ground state is in some doubt; see the notes after the results.", "structure": {"cell": {"a": 6.736}, "sites": [["Ba", "4a", 0.0928, 0.0928, 0.0928], ["Au", "4a", 0.3966, 0.3966, 0.3966], ["P", "4a", 0.8138, 0.8138, 0.8138]], "relaxed_in": "r²SCAN+rVV10", "starting_structure": "a calculated one from the Alexandria database"}, "values": {"band_gap_eV": 1.08, "gap_type": "indirect", "valence_top_at": "M", "conduction_bottom_at": "X", "least_direct_gap_eV": 1.25, "least_direct_gap_at": "X", "band_gap_with_spin_orbit_eV": 0.9, "least_direct_gap_with_spin_orbit_eV": 1.06}, "ground_state": {"method": "r²SCAN+rVV10", "program": "dft", "energy_above_hull_meV_per_atom": 59, "band_gap_eV": 0.75, "band_gap_with_spin_orbit_eV": 0.57, "magnetic_order": "none"}, "notes_on_the_results": {"notes": ["The remaining notes are on the crystal's structure and ground state.", "The crystal lies 59 meV per atom above another structure of this formula, one from the Materials Project in space group P6_3/mmc."]}, "run_times": {"this_property": ["HSE06 single point with band energies, 2 runs (12 atoms, bands at 4 k-points): 12 s (3×3×3 k-mesh) and 29 s (54 k-points) on 16 vCPUs (AMD EPYC).", "HSE06+SOC single point with band energies (12 atoms, 3×3×3 k-mesh, bands at 4 k-points): 2.3 min on 32 vCPUs (Intel Xeon).", "Together these used 86 vCPU-minutes."]}}